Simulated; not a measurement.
{"step": "MoCl4* + H* → MoCl3* + HCl*", "face": "hexagonal MoSi₂(10-11)", "about": "Part of a network of reactions for the thermal atomic layer deposition of MoSi2 on itself. The slab was cut from the crystal at rev-vdW-DF2's lattice (a = 4.612, c = 6.600 Å), and is 6.8 Å thick, with its lowest 45% of atoms held and Si outermost. In rev-vdW-DF2 it had the lowest surface energy, by only 0.7%, of 24 endings of 6 low-index faces that aren't polar, each in its smallest cell, at chemical potentials midway between those of the film's equilibria with its two neighbouring solids. In rev-vdW-DF2's tests of this slab with Cl, CO and an adatom, a finer k-mesh than the energies' moved an energy of adsorption by up to 0.02 eV (1.5%), a wider cell (where the site was the same) by 0.02 eV (1.3%), and more held layers by 0.03 eV (2.0%), where the percentages are of those energies' mean size. The solid MoSi2 of a cycle's reactions is the usual form, against which this one's static energy is +0.028 eV an atom in rev-vdW-DF2. The film is taken to be this form of the crystal, though it may grow in another, or be amorphous.", "method": "Plane-wave PAW DFT in our DFT code. rev-vdW-DF2 made the structures and vibrations, from starts that learned potentials proposed, and r²SCAN+rVV10, optB88-vdW and RPBE are single points on those structures. optB88-vdW is close kin to rev-vdW-DF2, so their agreement shows little, and RPBE has no dispersion, so it binds large fragments too weakly. A star marks what is adsorbed. Each fragment is alone in its cell on a clean face, where a film that grows is crowded and rough. Energies are electronic, with no zero-point energy unless they say so. The slab is Mo18Si42, with its lowest 27 atoms held, in a cell of 1.07 nm² by 22.5 Å, with a dipole correction. Its k-mesh is 2×2 shifted for structures and 3×3 for energies, which are extrapolated from a Gaussian smearing of 0.2 eV. Each energy had a search for lower electronic states. rev-vdW-DF2's also tested for a magnet, and the other methods have spin only where it found one. Wavenumbers are with the slab held still, so by the reduced mass the stretch of a bond to one of its atoms is too low, by up to about half where that atom is much the lighter. Reactants and products are each at their lowest found, and apart, from runs that aren't among those timed here. For a metal complex that any cycle doses, a whole silane, H2, O2, O3 and N2O, that is only among the forms in which it lands from the gas. Atoms count as bonded within 1.22 times the sum of their covalent radii plus 0.1 Å, and hollows of different stacking aren't told apart.", "search": "The learned potential PET-MAD began 36 scans and 80 guesses with the bonds half made, and refined the lowest, which it also tried at 24 other places. Another learned potential climbed from 32 copies of the lowest tops. DFT tried 3 of the lowest paths, and a lower one may exist. Moves between sites and conformers are taken to be faster than the step. One calculator jumped between all these structures, which is the likely cause of any warning on its trajectory's energy.", "known_errors": ["Against 15 barriers of small molecules on Ru, Rh, Ir and NiAl, derived from measurements (three are those of functionals that match molecular beams, one of them RPBE), the mean absolute error was 0.41 eV (46% of the mean size) in rev-vdW-DF2, 0.50 (55%) in r²SCAN+rVV10, 0.35 (39%) in optB88-vdW and 0.16 (18%) in RPBE. On average rev-vdW-DF2 put the 7 from the gas 0.56 eV (77%) too low, the 5 splittings on the surface 0.29 eV (31%) too low and the 3 recombinations 0.28 eV (22%) too high. In rev-vdW-DF2, 29 differences between them of over 0.2 eV (0.87 on average) were 58% off, and 86% had the right sign. So rev-vdW-DF2 missed our pass mark (0.2 eV and 25%, with differences under 50% off and 85% right in sign). RPBE met it. Trends between faces are barely tested. No measured case had a halogen, a precursor or a large ligand, or was on Mo or a silicide.", "In all 26 whole reactions that were checked against tabulated enthalpies (of metal halides, carbonyls and RuO₄), all four methods put the way from the gaseous precursor to the film too far uphill, by a mean 1.6 to 1.9 eV a molecule (47% to 57% of the mean size). Their spread doesn't show this error, and how it's shared among the steps is unknown.", "A random 162 steps were searched again on PET-MAD alone, about three times as hard and from another seed. In rev-vdW-DF2 its top was over 0.1 eV lower (about 14% of a typical barrier) in 24, and that much higher in 11. Only 10 of the lower ones were converged saddles that lead to the products, and those were at most 0.5 eV lower.", "As a test of the program alone, VASP made r²SCAN+rVV10 single points on the same structures for 1099 steps of smaller fragments without spin. Its barriers differed from our DFT code's by a mean 0.004 eV (0.6% of their mean size), and by at most 0.03."], "outcome": "The top is a saddle that was converged on DFT's forces, with a negative curvature along its mode. DFT relaxations from its two sides gave the structures before and after it. Those could stop at 0.05 eV/Å, so either may be a shelf and no true minimum. It's the highest point of a path of several stages, not all of which DFT followed.", "top_above_the_reactants_eV": {"rev-vdW-DF2": 1.12, "r²SCAN+rVV10": 1.21, "optB88-vdW": 1.2, "RPBE": 1.13, "range": "0.09 eV, 8% of their mean size (0.09 eV without RPBE)"}, "reaction_energy_eV": {"rev-vdW-DF2": 0.46, "r²SCAN+rVV10": 0.7, "optB88-vdW": 0.42, "RPBE": 0.32, "range": "0.38 eV, 80% of their mean size (0.28 eV without RPBE)", "signs": "agree"}, "rates": {"about": "By transition-state theory, at kT/h over the highest in free energy of the top and the two sides, with no tunnelling, diffusion or count of equivalent paths. Where two fragments meet, a constant is per site, and is to be multiplied by both coverages. The adsorbate's atoms vibrate harmonically on a rigid slab, with imaginary modes and those under 50 cm⁻¹ raised to that, which understates the entropy of what is loosely bound.", "°C": [200, 300, 400], "forward": {"rev-vdW-DF2_zero_point_change_to_the_top_eV": -0.09, "rev-vdW-DF2_prefactor_over_the_top_at_300_°C_per_s": "2.4e+12", "log10_rate_constant_per_s": {"rev-vdW-DF2": [1.3, 3.3, 4.7], "r²SCAN+rVV10": [0.3, 2.5, 4.0], "optB88-vdW": [0.5, 2.7, 4.2], "RPBE": [1.2, 3.2, 4.6], "range": [1.0, 0.8, 0.7], "range_without_RPBE": [1.0, 0.8, 0.7]}}, "backward": {"rev-vdW-DF2_zero_point_change_to_the_top_eV": -0.07, "rev-vdW-DF2_prefactor_over_the_top_at_300_°C_per_s": "1.0e+11", "log10_rate_constant_per_s": {"rev-vdW-DF2": [4.7, 5.8, 6.6], "r²SCAN+rVV10": [6.4, 7.2, 7.7], "optB88-vdW": [3.6, 4.9, 5.8], "RPBE": [3.1, 4.5, 5.4], "range": [3.3, 2.7, 2.3], "range_without_RPBE": [2.8, 2.3, 1.9]}}}, "in_rev-vdW-DF2": {"apart": {"MoCl4*": "Mo to 1 Mo and 3 Si; Cl to 1 Si; Cl to 1 Mo and 1 Si", "H*": "H to 1 Mo and 1 Si", "MoCl3*": "Mo to 2 Mo and 3 Si; Cl to 1 Si; Cl to 1 Mo and 1 Si", "HCl*": "no bond to the slab"}, "along_the_path": {"before": {"eV_against_the_top_on_the_structures_mesh": -0.79, "parting_Mo1–Cl3_Å": 2.33, "forming_Cl3–H6_Å": 3.09, "bonded": "Mo to 1 Mo and 3 Si; Cl to 1 Mo and 1 Si; Cl to 1 Si; H to 1 Si"}, "top": {"eV_against_the_top_on_the_structures_mesh": 0.0, "parting_Mo1–Cl3_Å": 2.6, "forming_Cl3–H6_Å": 1.55, "bonded": "Mo to 1 Mo and 3 Si; Cl to 1 Mo and 1 Si; Cl to 1 Si"}, "after": {"eV_against_the_top_on_the_structures_mesh": -0.08, "parting_Mo1–Cl3_Å": 2.78, "forming_Cl3–H6_Å": 1.33, "bonded": "Mo to 1 Mo and 3 Si; Cl to 1 Mo and 1 Si; Cl to 1 Si"}}, "at_the_top": {"bonds_to_the_slab_Å": {"Mo1–Si(s)": [2.42, 2.52, 2.6], "Mo1–Mo(s)": [2.97], "Cl2–Si(s)": [2.36], "Cl2–Mo(s)": [2.5], "Cl4–Si(s)": [2.23]}, "own_bonds_Å": {"Mo1–Cl2": 2.49, "Mo1–Cl3": 2.6, "Mo1–Cl4": 2.55, "Mo1–Cl5": 2.35, "Cl3–H6": 1.55}, "bader_charge_e": -1.07, "bader_charges_e": {"Mo1": 0.91, "Cl2": -0.6, "Cl3": -0.41, "Cl4": -0.59, "Cl5": -0.51, "H6": 0.13}, "work_function_eV": {"clean": 5.07, "with_it": 5.5}, "d_band_centre_of_the_bonded_atoms_when_clean_eV": -0.1, "largest_move_of_a_slab_atom_Å": 0.92, "wavenumbers_cm-1": "687i 59 73 87 124 147 152 162 186 192 208 231 239 257 283 347 558 766", "structure_Å": "Mo1 0.00 0.00 1.19; Cl2 -0.27 -2.47 1.06; Cl3 -2.23 0.75 2.31; Cl4 0.55 2.36 1.95; Cl5 0.73 -0.57 3.35; H6 -3.17 0.99 1.10; Mo(s) 0.65 -1.72 -1.14; Si(s) -1.38 -0.06 -1.02; Si(s) -0.32 2.15 -0.08; Si(s) 2.12 0.27 0.04; Si(s) -2.32 -3.27 0.20"}}, "notes_on_the_results": {"doubts": ["MoCl4* moves an atom of the slab by 0.96 Å, so it doesn't simply lie on the face as that was cut.", "MoCl3* moves an atom of the slab by 0.91 Å, so it doesn't simply lie on the face as that was cut.", "The top moves an atom of the slab by 0.92 Å, so it doesn't simply lie on the face as that was cut."]}, "run_times": ["a search for a fragment's poses with the learned potential PET-MAD (65 atoms): 830 s on 16 vCPUs (Intel Xeon).", "a search for a step's saddles with the learned potential PET-MAD (66 atoms): 3,511 s on 16 vCPUs (Intel Xeon).", "rev-vdW-DF2 search for a saddle and its ends in our DFT code, with the learned potential PET-MAD choosing the steps, 2 runs (66 atoms): 584 to 5,319 s each on 16 vCPUs (Intel Xeon).", "rev-vdW-DF2 relaxation of a slab in our DFT code (60 atoms): 35 s on 16 vCPUs (Intel Xeon).", "rev-vdW-DF2 single point on a slab in our DFT code, with a search for lower electronic states, 3 runs (60 to 66 atoms): 17 to 202 s each on 16 vCPUs (AMD EPYC).", "r²SCAN+rVV10 single point on a slab in our DFT code, with a search for lower electronic states, 2 runs (60 to 66 atoms): 61 to 83 s each on 16 vCPUs (AMD EPYC).", "optB88-vdW single point on a slab in our DFT code, with a search for lower electronic states, 2 runs (60 to 66 atoms): 38 to 101 s each on 16 vCPUs (AMD EPYC, Intel Xeon).", "RPBE single point on a slab in our DFT code, with a search for lower electronic states, 2 runs (60 to 66 atoms): 34 to 37 s each on 16 vCPUs (Intel Xeon).", "searches for saddles and their ends with a learned potential, and not DFT (66 atoms): 40 s on one shared H100.", "rev-vdW-DF2 force constants of an adsorbate by finite differences in our DFT code (66 atoms): 699 s on 16 vCPUs (Intel Xeon)."]}